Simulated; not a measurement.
{"film": "amorphous In–Zn oxide (In:Zn = 5:1)", "defect": "one added H", "method": "Plane-wave PAW DFT in VASP 6.6.1, with the potentials In_d, Ga_d_GW, Zn, O and H, at 450 eV, in a periodic amorphous cell of about 72 metal atoms, made self-consistent at the one k-point (¼, ¼, ¼). Each run begins with a rough one in PBEsol, which in a charged cell gives a BRMIX warning, as it starts from neutral atoms. Every run is a single point at a structure that r²SCAN relaxed in our DFT code, in a cell that a learned potential had quenched. A defect's structure is a minimum from a search about one site. It needn't be the lowest there, nor its charge the stable one. The cell has one defect for about 100 O, and a uniform background cancels any charge. Its O are matched to the perfect film's by the least movement, which also names any vacant site, and a distance from the defect is from the nearest of that site and its H. r²SCAN and LAK are meta-GGAs, and HSE06 is a screened hybrid. A shift is a core electron's binding energy, as XPS sees it, less its element's mean in the perfect cell. An initial-state shift has no hole, and is that of the depth of r²SCAN's 1s level, for the metals too. A shift with the hole comes from the cost in total energy of taking an electron from one atom's O 1s, In 3d, Ga 2p or Zn 2p shell and out of the cell, while the valence electrons relax, without spin, and the atoms and the other core electrons are held. That cost less the 1s level's depth is set against its mean over eight O, or two atoms of that metal, drawn at random from the perfect cell, and the difference is added to the initial-state shift. A defect's cell is aligned with the perfect one on the levels of the half of the atoms that lie furthest from the defect. The atoms described are any hydroxyl's O, the nearest metal to any H on metal and, where electrons are trapped, the nearby metal or pair of metals whose spheres gain most s electrons in r²SCAN. Beside an H, those must also match the metals that hold the electrons in our DFT code. If that leaves no O or no metal, the most changed one is added, which is that within 4 Å whose 1s level the defect moves most, up or down. In, Ga and Zn count as bonded to O within 2.65, 2.35 and 2.5 Å, and to H within 2.45, 2.2 and 2.25, and H to O within 1.3.", "film's_making": "The film is modelled by 7 cubic, periodic and stoichiometric cells of 174 atoms, with no surface and no hydrogen of their own. A learned potential cooled each from a melt, at 30 K/ps from 1,900 to 700 K, at no pressure. Most compositions were cooled more slowly, but those like this one then tend to crystallise. 1 more of this film's cells was dropped for beginning to crystallise. r²SCAN relaxed the cells to zero pressure, though a cube keeps a shear stress of about 1 GPa, and aged them: it put a vacancy (neutral, and +2) or a proton at each O, or a hydride beside each metal atom, relaxed, undid that and relaxed again, and kept any form that was over 0.04 eV lower with no O–O or metal–metal bond. A wider search can still find lower ones. A sputtered or ALD film isn't made so, and its structure may differ.", "known_errors": "An initial-state shift can have the wrong sign beside a defect: in our first 450 or so defects, r²SCAN's hole added 0.4 to 1.0 eV at a hydroxyl, and took 0.3 to 1.0 eV from a metal with trapped electrons, 0.2 ± 0.1 from a hydride's metal and 0.1 ± 0.2 from an O beside a vacancy. Beside a charged defect that was alone, with no free carriers, the shifts would be roughly 0.2 eV higher for each positive charge and lower for each negative one, which can be 100% of them, and that isn't added. The few drawn atoms leave the zero of the shifts with a hole unsure by about 0.04 eV, or 8% of a shift of 0.5 eV. In five defects' cells, a cutoff of 600 eV or four k-points moved r²SCAN's shifts by at most 0.01 eV, or 2% of their mean size. Between gases, such shifts were within about 5% of those of PySCF with all electrons, though each metal had only two or three gases. No larger cell was tried, and no second code has repeated a film.", "lab_check": "Against hydroxyls' measured O 1s shifts in eight crystalline hydroxides and oxyhydroxides, r²SCAN's were 14% (0.16 eV) off on average, mostly too small, which passes our bar of 25%. LAK's and HSE06's were 12% off. In amorphous InGaZnO₄, ZnGa₂O₄ and ZnAl₂O₄, seven separations of O 1s from a metal's line, less the same in that metal's own oxide, were 92% (0.23 eV) off in r²SCAN, which misses that bar, though the sources themselves scatter by 0.1 to 0.3 eV. The shifts of metal–metal bonds in GaSe and InSe had the right sign and were 33% too small, but are too few for a test. No shift at a vacancy or a hydride was checked.", "series": "XPS shifts: added H atoms in amorphous In–Zn oxide (In:Zn = 5:1)", "cell": {"name": "cell 7, site 123", "atoms_with_no_defect": "In60 Zn12 O102", "side_Å": 13.26, "film's_density_g/cm³": 6.63}, "charge": "−1", "hydrogen_is": "a hydroxyl", "atoms_within_4_Å_of_the_defect_or_described_below,_by_their_numbers_in_this_cell,_xyz_in_Å": "H 174: 0.00 0.00 0.00; O 115: -0.07 -0.95 0.26; O 110: -0.68 1.45 0.53; Zn 60: 1.23 1.56 1.03; In 24: -2.05 -0.21 1.03; In 57: 1.09 -2.04 -1.12; O 169: 2.40 -0.33 -1.31; In 47: 0.88 -1.47 2.23; O 77: 2.36 0.24 1.76; O 73: -0.08 1.64 -2.62; O 123: -0.92 -0.63 2.90; O 140: -2.65 -2.08 -0.07; In 35: 1.95 1.54 -2.34; O 95: 2.28 2.50 -0.45; O 153: 0.15 -1.53 -3.06; O 80: 2.22 -2.52 0.82; In 51: 3.55 -0.86 0.35; In 6: -1.33 3.20 1.36; O 137: -0.26 -3.57 -1.04; O 141: -2.80 -0.24 -2.55; O 100: 0.86 3.23 1.88; In 0: -1.11 0.20 -3.75; In 29: -4.00 1.69 0.45", "about_this_form": ["In r²SCAN this form's highest filled level lies over the conduction edge or within 0.3 eV of it, so in a larger cell the band may take its electrons.", "Its H is bonded as at charge +1, and metals nearby trap the two further electrons. Except in Ga-rich films with no In, such forms nearly always lie over their site's form at +1 in HSE06, even with the Fermi level at the conduction edge."], "atoms": [{"line": "O 1s of atom 115", "is": "a hydroxyl's O", "neighbours_(and_how_many_O_each_metal_has)": "In at 2.11 Å (6 O), In at 2.25 Å (5 O), In at 2.26 Å (6 O); H at 0.982 Å", "from_the_defect_Å": 0.98, "in_the_perfect_film": "Zn at 1.98 Å (4 O), In at 2.13 Å (5 O), In at 2.16 Å (6 O), In at 2.25 Å (6 O)", "moved_from_there_Å": 0.64, "initial-state_shift_in_r²SCAN_eV": 0.65, "of_which_the_change_from_the_perfect_film_eV": 0.4, "shift_with_the_hole_eV": {"r²SCAN": 1.41, "LAK": 1.53, "HSE06": 1.38}}, {"line": "In 3d of atom 29", "is": "a metal with a share of the trapped electrons", "neighbours": "O at 2.09, 2.11 and 2.15 Å; nearest metal In at 2.78 Å", "from_the_defect_Å": 4.36, "in_the_perfect_film": "O at 2.05, 2.07, 2.07, 2.10 and 2.38 Å; nearest metal In at 3.06 Å", "moved_from_there_Å": 0.66, "s_electrons_gained_in_r²SCAN": 0.17, "initial-state_shift_in_r²SCAN_eV": 0.17, "of_which_the_change_from_the_perfect_film_eV": 0.02, "shift_with_the_hole_eV": {"r²SCAN": -0.51, "LAK": -0.56, "HSE06": -0.58}}, {"line": "In 3d of atom 24", "is": "a metal with a share of the trapped electrons", "neighbours": "O at 2.20, 2.21, 2.23, 2.25 and 2.25 Å; nearest metal In at 2.78 Å", "from_the_defect_Å": 2.31, "in_the_perfect_film": "O at 2.05, 2.13, 2.14, 2.14 and 2.21 Å; nearest metal In at 3.26 Å", "moved_from_there_Å": 0.22, "s_electrons_gained_in_r²SCAN": 0.06, "initial-state_shift_in_r²SCAN_eV": 0.15, "of_which_the_change_from_the_perfect_film_eV": 0.14, "shift_with_the_hole_eV": {"r²SCAN": -0.38, "LAK": -0.44, "HSE06": -0.48}}], "other_atoms_within_4_Å": {"columns": "the atom (and its neighbours), its distance from the defect in Å, its initial-state shift in r²SCAN, and the change in that from the perfect film, in eV", "rows": ["O 110 (In2Zn, was In3) 1.69 -0.36 -0.59", "Zn 60 (4 O) 2.24 -0.08 -0.11", "In 57 (6 O) 2.57 -0.65 -0.07", "O 169 (In4) 2.75 0.14 0.08", "In 47 (6 O) 2.82 -0.02 0.00", "O 77 (In3Zn) 2.95 0.17 0.38", "O 73 (In3) 3.09 0.02 -0.10", "O 123 (In4) 3.10 -0.27 -0.02", "O 140 (In4) 3.37 -0.13 -0.07", "In 35 (5 O) 3.41 0.06 -0.03", "O 95 (In3Zn) 3.41 0.33 -0.21", "O 153 (In4) 3.43 -0.01 0.04", "O 80 (In3Zn) 3.46 -0.07 0.08", "In 51 (6 O) 3.67 -0.21 0.09", "In 6 (5 O) 3.72 -0.21 -0.22", "O 137 (In3) 3.73 -0.87 -0.02", "O 141 (In3) 3.79 0.04 0.09", "O 100 (In3Zn) 3.84 -0.38 -0.70", "In 0 (5 O) 3.91 0.10 0.07"]}, "initial-state_shifts_in_r²SCAN_of_the_cell's_101_O_other_than_a_hydroxyl's": {"mean_change_from_the_perfect_film_of_the_12_within_4_Å_eV": -0.09, "greatest_eV": {"here": 0.78, "at_the_same_sites_in_the_perfect_film": 0.73}, "number_over_+0.8_eV": {"here": 0, "at_the_same_sites_in_the_perfect_film": 0}}, "rough_addition_to_the_shifts_beside_the_defect_if_it_were_alone,_with_no_background_or_free_carriers,_as_a_point_charge_in_the_film's_calculated_static_permittivity_eV": -0.17, "mean_seconds_for_one_hole_on_16_vCPUs,_with_the_last_two_starting_from_r²SCAN's_orbitals": {"the start in PBEsol": 278, "r²SCAN": 412, "LAK": 670, "HSE06": 2696}, "run_times": ["r²SCAN ground state, with core levels and field gradients, in VASP, 2 runs (174 to 175 atoms): 468 to 600 s each on 16 vCPUs (AMD EPYC, Intel Xeon).", "single points with a core hole in r²SCAN, then LAK, then HSE06, in VASP, 3 runs (175 atoms): 3,958 to 4,190 s each on 16 vCPUs (AMD EPYC, Intel Xeon).", "LAK ground state, with core levels and field gradients, in VASP (175 atoms): 781 s on 16 vCPUs (AMD EPYC).", "HSE06 ground state, with core levels and field gradients, in VASP (175 atoms): 2,108 s on 16 vCPUs (Intel Xeon)."]}